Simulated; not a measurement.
{"material": "amorphous Si₈₇B₁₃ oxynitride with 57% N", "family": "silicate glasses and oxynitrides", "design": {"base": "Si", "second": "B", "second_percent": 13, "third": null, "third_percent": 0, "fourth": null, "fourth_percent": 0, "nitrogen": 57}, "nominal_atomic_percent": {"B": 5.19, "N": 34.25, "O": 25.84, "Si": 34.72}, "method": "One cell of this glass, which learned potentials quenched from the melt and DFT then relaxed. One cell's values scatter about the glass's. Springs kept the hot anions from pairing. So fast a quench leaves more disorder than a real glass has, and the composition may really crystallise or unmix. VASP then calculated the cells in r²SCAN+rVV10 at one k-point, without spin. A cell counts as relaxed if no force is over 0.15 eV/Å. A learned potential proposes how the ions follow a strain or a field, and directions in which it slides are pinned. That can leave one cell's modulus a fifth too high. The moduli are Voigt's averages, an upper bound. Neighbours are counted within 1.32 times the cation's usual distance to its three nearest anions, and their means are over the cations. The mean bond length averages each kind of bond's median. The formation energy is from the elements' crystals and molecules, whose runs had their own cutoff and k-meshes, with no correction. The electrons' responses are plain r²SCAN's. The spectrum is of independent electrons on a finer mesh, with the empty bands raised by HSE06's shift. Tauc's line is fitted where α is 30,000 to 200,000 per cm, and no gap is given where it ends well below the cells' lowest transitions. The index is at 633 nm, from ε∞ in a finite field, with that spectrum's dispersion.", "check_against_measurements": {"summary": "Against measurements on dense films and bulk glasses of oxides and oxynitrides, this method's mean error, and its root-mean-square error in a change, were: density 1% low and 5% (45 cases); Young's modulus 18% low and 21% (29 cases); index 1% high and 3% (34 cases); dielectric constant κ 3% low and 37% (76 cases); Tauc gap 13% low and 23% (31 cases, and 1 with no value). Over amorphous materials of all sorts, they were 1% high and 2% for 50 bond lengths, and 1% high and 13% for 53 coordination numbers. No formation energy or thermal conductivity was compared.", "properties": {"density": {"bar": "met", "least_change_taken_as_resolved": "12%"}, "Young's modulus": {"bar": "missed, with an error in a change of 21% (23% among films), against a bar of 11% and 64% for predicting no change", "least_change_taken_as_resolved": "26%"}, "refractive index": {"bar": "missed, with an error in a change of 4.1% among films, against a bar of 3.5% and 19% for predicting no change", "least_change_taken_as_resolved": "7%"}, "dielectric constant κ": {"bar": "missed, with an error in a change of 37% (45% among films), against a bar of 15% and 90% for predicting no change", "least_change_taken_as_resolved": "57%"}, "Tauc gap": {"bar": "missed, with an error in a change of 23%, against a bar of 9% and 39% for predicting no change", "least_change_taken_as_resolved": "26%"}, "mean bond length": {"bar": "missed, with an error in a change of 2.7% among films, against a bar of 2% and 22% for predicting no change", "least_change_taken_as_resolved": "4%"}, "mean coordination number": {"bar": "missed, with an error in a change of 13% (15% among films), against a bar of 10% and 69% for predicting no change", "least_change_taken_as_resolved": "17%"}}}, "caution": "Some of these results are doubtful; see the notes after them.", "atoms_in_the_cell": {"B": 5, "N": 35, "O": 27, "Si": 36}, "density_g_per_cm3": 2.878, "youngs_modulus_gpa": 193.294, "mean_coordination": 3.927, "mean_bond_length_angstrom": 1.678, "formation_energy_ev_per_atom": -1.75, "static_dielectric_constant": 7.253, "refractive_index": 1.842, "tauc_gap_ev": 5.086, "bulk_modulus_gpa": 131.95, "shear_modulus_gpa": 76.957, "electronic_dielectric_constant": 3.317, "hse06_gap_between_levels_at_gamma_ev": 4.187, "failures": [], "structure_from_the_learned_potential": {"cubic_cell_side_angstrom": 10.474, "positions_angstrom": {"B": [[2.417, 7.597, 7.235], [4.652, 8.926, 4.565], [2.884, 10.387, 3.798], [10.074, 2.655, 2.691], [6.602, 10.248, 5.228]], "N": [[6.006, 9.002, 5.058], [3.261, 2.725, 4.814], [1.95, 4.977, 8.882], [6.859, 9.361, 9.492], [8.222, 7.551, 6.23], [9.232, 9.34, 0.698], [0.225, 2.906, 4.013], [3.15, 7.288, 8.531], [6.343, 5.977, 5.68], [5.755, 3.96, 3.959], [9.833, 1.206, 2.216], [4.84, 4.969, 8.542], [1.901, 9.686, 4.641], [4.784, 9.067, 1.157], [3.909, 9.753, 9.118], [7.082, 0.934, 5.407], [0.951, 9.247, 2.099], [7.61, 5.432, 8.262], [8.199, 1.081, 7.946], [7.904, 7.451, 3.722], [4.241, 9.976, 3.616], [4.869, 1.382, 1.409], [1.686, 1.387, 6.073], [3.319, 6.204, 0.798], [7.834, 5.302, 2.165], [2.073, 6.502, 6.362], [3.302, 3.589, 2.37], [1.811, 1.501, 0.75], [7.664, 1.07, 0.247], [6.586, 3.366, 6.83], [2.249, 1.065, 3.078], [1.324, 7.854, 10.117], [2.028, 8.96, 7.273], [6.532, 3.277, 9.826], [2.998, 1.954, 8.719]], "O": [[5.854, 7.442, 7.694], [10.301, 10.373, 6.813], [1.901, 7.165, 3.576], [10.119, 6.735, 1.554], [0.258, 1.971, 8.714], [3.539, 5.37, 4.33], [10.268, 5.98, 7.843], [3.546, 3.61, 10.389], [0.639, 4.116, 6.329], [7.003, 10.285, 2.38], [8.925, 7.507, 9.303], [5.188, 7.377, 10.035], [3.27, 3.712, 7.076], [4.249, 0.991, 6.745], [10.245, 8.291, 4.546], [1.31, 10.289, 9.384], [5.539, 6.934, 2.487], [3.943, 7.862, 5.006], [9.902, 3.752, 1.896], [8.23, 3.973, 4.857], [5.727, 1.046, 8.8], [7.134, 2.736, 2.029], [9.292, 2.435, 6.358], [9.954, 5.657, 4.771], [7.355, 7.545, 0.897], [5.455, 4.699, 1.408], [9.413, 5.053, 10.251]], "Si": [[8.453, 0.272, 1.511], [7.227, 0.556, 9.178], [2.27, 9.019, 9.023], [6.406, 4.135, 8.462], [9.88, 3.981, 5.194], [3.222, 1.987, 1.694], [9.361, 5.209, 1.389], [1.091, 8.563, 3.673], [6.689, 4.33, 5.358], [7.135, 6.562, 7.118], [4.024, 3.896, 3.917], [6.892, 7.536, 5.06], [1.346, 10.167, 6.217], [2.258, 6.431, 9.828], [6.478, 2.255, 0.607], [8.073, 8.461, 10.27], [6.589, 4.168, 2.47], [0.152, 8.236, 0.921], [5.322, 10.366, 2.188], [3.877, 4.591, 1.129], [9.089, 5.921, 8.939], [3.167, 2.21, 6.454], [4.213, 0.79, 8.374], [9.838, 1.311, 7.512], [3.356, 3.876, 8.736], [7.613, 1.992, 6.583], [1.177, 5.293, 7.306], [1.586, 1.403, 9.512], [5.235, 9.107, 9.957], [9.22, 7.09, 4.854], [7.209, 6.866, 2.327], [0.944, 0.526, 1.929], [4.752, 6.623, 8.548], [1.692, 2.128, 4.484], [2.82, 6.676, 4.827], [4.611, 7.352, 1.199]]}}, "structure_relaxed_by_dft": {"cubic_cell_side_angstrom": 10.466, "positions_angstrom": {"B": [[2.407, 7.585, 7.219], [4.645, 8.94, 4.568], [2.876, 10.394, 3.798], [10.054, 2.653, 2.685], [6.622, 10.261, 5.199]], "N": [[6.003, 9.018, 5.058], [3.256, 2.727, 4.808], [1.954, 4.965, 8.868], [6.858, 9.344, 9.467], [8.208, 7.552, 6.226], [9.22, 9.327, 0.7], [0.212, 2.896, 4.009], [3.136, 7.285, 8.528], [6.337, 5.972, 5.68], [5.746, 3.948, 3.96], [9.816, 1.2, 2.217], [4.835, 4.964, 8.55], [1.891, 9.681, 4.626], [4.793, 9.064, 1.158], [3.91, 9.735, 9.103], [7.109, 0.966, 5.346], [0.958, 9.244, 2.092], [7.61, 5.43, 8.256], [8.192, 1.082, 7.929], [7.901, 7.452, 3.716], [4.233, 9.985, 3.62], [4.864, 1.39, 1.399], [1.691, 1.374, 6.065], [3.312, 6.205, 0.799], [7.829, 5.299, 2.165], [2.074, 6.488, 6.352], [3.287, 3.596, 2.375], [1.793, 1.518, 0.752], [7.646, 1.053, 0.252], [6.576, 3.363, 6.835], [2.25, 1.075, 3.071], [1.313, 7.848, 10.107], [2.019, 8.946, 7.259], [6.533, 3.274, 9.828], [3.005, 1.95, 8.729]], "O": [[5.84, 7.438, 7.695], [10.285, 10.364, 6.802], [1.906, 7.151, 3.558], [10.12, 6.731, 1.564], [0.263, 1.968, 8.701], [3.556, 5.377, 4.324], [10.27, 5.972, 7.83], [3.534, 3.606, 10.397], [0.653, 4.093, 6.32], [6.994, 10.281, 2.4], [8.929, 7.505, 9.284], [5.176, 7.367, 10.033], [3.294, 3.687, 7.079], [4.257, 0.981, 6.744], [10.241, 8.275, 4.54], [1.322, 10.278, 9.38], [5.534, 6.94, 2.499], [3.944, 7.864, 5.009], [9.915, 3.756, 1.89], [8.211, 3.948, 4.846], [5.728, 1.049, 8.805], [7.137, 2.731, 2.035], [9.284, 2.457, 6.36], [9.929, 5.642, 4.796], [7.346, 7.524, 0.882], [5.449, 4.697, 1.415], [9.422, 5.056, 10.241]], "Si": [[8.441, 0.264, 1.52], [7.228, 0.549, 9.168], [2.273, 8.998, 9.012], [6.405, 4.134, 8.472], [9.864, 3.954, 5.199], [3.217, 2.009, 1.673], [9.357, 5.208, 1.391], [1.091, 8.55, 3.661], [6.675, 4.322, 5.36], [7.128, 6.566, 7.117], [4.018, 3.898, 3.914], [6.877, 7.536, 5.047], [1.337, 10.147, 6.204], [2.246, 6.419, 9.823], [6.468, 2.245, 0.614], [8.069, 8.449, 10.255], [6.589, 4.163, 2.478], [0.153, 8.231, 0.917], [5.312, 10.368, 2.194], [3.868, 4.6, 1.141], [9.09, 5.918, 8.925], [3.172, 2.194, 6.435], [4.214, 0.786, 8.376], [9.832, 1.313, 7.5], [3.356, 3.87, 8.738], [7.598, 1.99, 6.57], [1.184, 5.276, 7.292], [1.585, 1.403, 9.509], [5.237, 9.104, 9.947], [9.208, 7.086, 4.864], [7.203, 6.863, 2.323], [0.938, 0.531, 1.929], [4.738, 6.618, 8.546], [1.684, 2.127, 4.477], [2.824, 6.677, 4.819], [4.6, 7.351, 1.209]]}}, "notes_on_the_results": {"known_limit": "Over the 6 cells of amorphous Si₈₇B₁₃ oxynitride with 57% N, 3 of the 31 B atoms have only two neighbours. The learned potential's fast quench often leaves such atoms, so boron's coordination here, and the properties that depend on it, needn't be a real glass's."}, "run_times": ["melt and quench on the learned potential PET-MAD-S 1.6 (with VASP's single points, to correct its pressure), 6 runs (95 to 103 atoms): 4,357 to 8,003 s each on 4 vCPUs (AMD EPYC).", "r²SCAN+rVV10 relaxation in VASP, 6 runs (95 to 103 atoms): 191 to 452 s each on 16 vCPUs (AMD EPYC, Intel Xeon).", "r²SCAN response to a field in VASP, 4 runs (95 to 103 atoms): 375 to 876 s each on 16 vCPUs (AMD EPYC, Intel Xeon).", "r²SCAN+rVV10 force constants in VASP, 4 runs (95 to 103 atoms): 393 to 532 s each on 16 vCPUs (AMD EPYC, Intel Xeon).", "r²SCAN+rVV10 elastic constants in VASP, 6 runs (95 to 103 atoms): 580 to 1,029 s each on 16 vCPUs (AMD EPYC, Intel Xeon).", "HSE06 levels in VASP, 4 runs (95 to 103 atoms): 75 to 126 s each on 16 vCPUs (AMD EPYC, Intel Xeon).", "r²SCAN optical spectrum in VASP, 4 runs (95 to 103 atoms): 299 to 570 s each on 16 vCPUs (AMD EPYC, Intel Xeon).", "r²SCAN response to a field in VASP (again, by damped steps, as the Born charges had missed their sum rule) (103 atoms): 1,255 s on 16 vCPUs (Intel Xeon)."]}